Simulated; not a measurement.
{"formula": "YCoZn4", "space_group": "F-43m", "property": "orbital make-up of the electronic states", "method": {"name": "r²SCAN, with Löwdin's projections of the states", "program": "our DFT code", "known_error": "In our tests on 61 crystals, our DFT code and VASP agreed within 0.05 eV on a centre and 1 point on a share nine times in ten, but another choice of orbitals often changes a share by 10 to 60% of itself, and typically moves a centre by 0.1 eV, or by 0.3 for an early metal's d and 0.7 for a metal's p."}, "notes": ["Our DFT code projects the states on free atoms' orbitals, made orthogonal by Löwdin's method, and our own script averages over energy, so counts and shares are approximate.", "A shell's centre is the mean energy of the middle 80% of its filled states, over all its element's atoms, and its marks are the means around their 10% and 90% points. Its count includes its share of the bonds, so a formally empty shell has one too.", "In our tests against measurement (in arXiv:1505.05245 and arXiv:2007.11150), r²SCAN put the d states of Zn and Cd 1.6 to 3.2 eV too high.", "Energies are from the Fermi level, and states are counted down to −12 eV, or −17 for Y 4d and Zn 3d. A shell may have gaps between its marks, so its centre is a mean and needn't be a level. Weight in a distant band can pull a mark far out, and the centre too.", "Densities of states are of both spins, and are converged to about 5%, except beside narrow peaks and in dips. Those at the Fermi level are averaged over about 0.1 eV, so beside a steep edge they take in its tail.", "The d shell of Y is wide enough to take in part of the neighbours' states, so its weight in the filled states and at the Fermi level can be too high.", "The remaining notes are on the crystal's structure and ground state.", "r²SCAN puts the magnetic metals Cr, Fe and Co too low in energy beside many of their compounds, so one that has been made can seem unstable, most of all where that element is among its competing phases.", "r²SCAN can give a metal moments that are too large, or that the real one lacks, and can choose the wrong order."], "caution": "Some of these results are doubtful; see the notes after them.", "structure": {"cell": {"a": 7.193}, "sites": [["Y", "4a", 0, 0, 0], ["Co", "4c", 0.25, 0.25, 0.25], ["Zn", "16e", 0.6239, 0.6239, 0.6239]], "relaxed_in": "r²SCAN", "starting_structure": "a calculated one from the Alexandria database"}, "values": {"filled_shells": {"Y 4d": {"electrons_per_atom": 2.9, "centre_eV": -2.65, "lower_mark_eV": -7.1, "upper_mark_eV": -0.8}, "Co 3d": {"electrons_per_atom": 7.9, "centre_eV": -1.89, "lower_mark_eV": -3.0, "upper_mark_eV": -0.8}, "Zn 3d": {"electrons_per_atom": 9.9, "centre_eV": -7.9, "lower_mark_eV": -8.5, "upper_mark_eV": -7.4}}, "states_at_the_fermi_level_per_eV_per_atom": 0.085, "mean_states_per_eV_per_atom_in_ranges_from_the_fermi_level": {"−1.5 to 0 eV": 0.62, "−0.3 to 0 eV": 0.2, "0 to 0.3 eV": 0.17, "0 to 1.5 eV": 0.44}, "shares_at_the_fermi_level_percent": {"Co 3d": 39, "Y 4d": 20, "Zn 3d": 1, "the rest": 40}, "states_at_the_fermi_level_per_eV_per_atom_of_its_element": {"Y 4d": 0.1, "Co 3d": 0.2, "Zn 3d": 0.002}}, "ground_state": {"method": "r²SCAN", "program": "our DFT code", "energy_above_hull_meV_per_atom": 126, "magnetic_order": "antiferromagnetic"}, "notes_on_the_results": {"notes": ["Within 1.5 eV of the Fermi level the density of states, per eV and atom and averaged over about 0.1 eV, is highest (1.66) at −1.10 eV. It stays above half of that from −1.33 to −0.93 eV. Within 1.5 eV of the Fermi level it is lowest (0.078) at +0.05 eV.", "The rest of the states lies in shells that aren't named, such as most elements' outer s, or in no orbital, as between the atoms. At the Fermi level it is so large that the named shells are a poor description. Most metals' empty p shells aren't projected on, so their neighbours' counts and shares take in part of that weight.", "The remaining notes are on the crystal's structure and ground state.", "In its magnetic order, a distortion strains the crystal by up to 0.5%, which is averaged out in the structure that is given."]}, "run_times": {"this_property": ["Our DFT code, r²SCAN single point with density of states (12 atoms, 8×8×8 k-mesh, 15×15×15 k-mesh for the density of states, spin-polarised): 2.1 min on 16 vCPUs (Intel Xeon)."]}}